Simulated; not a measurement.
{"formula": "Ca5As3F", "space_group": "I4/mcm", "property": "Seebeck coefficient against doping and temperature", "of": {"carriers": "holes"}, "method": {"name": "Boltzmann equation at a constant relaxation time, on r²SCAN's bands with spin–orbit coupling", "program": "The DFT code and BoltzTraP2 26.3.1", "known_error": "In our only tests with gaps over 1 eV in r²SCAN, on three oxides and TiCoSb, whose gaps reach 2.2 eV, it fell short of all 14 measured coefficients, typically by a third."}, "notes": ["BoltzTraP2 interpolated the bands from 132 k-points that symmetry leaves distinct, and misses further points near the edges by about 1 meV.", "Each mass is that of one parabolic band with as many holes and the same conductivity or Seebeck coefficient.", "The values without an axis are for grains of all orientations side by side.", "While one sign of carrier conducts, the coefficient depends on how the relaxation time changes with energy, and not on its length. The second set of values has scattering in proportion to the density of states, which in doped crystals missed measurements by more, nearly always falling short, and sometimes had the wrong sign.", "Doping only moves the Fermi level in the static crystal's bands, which is crude at 10²¹ per cm³. Phonon drag and polarons are left out, and whether the crystal can be so doped or so heated isn't calculated.", "The remaining notes are on the crystal's structure and ground state.", "The gap in r²SCAN is typically 20 to 30% too narrow, by our tests."], "caution": "Some of these results are doubtful; see the notes after them.", "values": {"net_doping_per_cm3": [1e+18, 1e+19, 1e+20, 1e+21], "seebeck_coefficient_microvolt_per_K": {"300 K": [405, 218, 97, 36], "600 K": [538, 344, 181, 67], "900 K": [616, 422, 239, 91]}, "seebeck_coefficient_with_scattering_by_density_of_states_microvolt_per_K": {"300 K": [332, 148, 28, 13], "600 K": [438, 244, 84, 25], "900 K": [510, 314, 138, 35]}, "seebeck_coefficient_by_axis_microvolt_per_K": {"a": {"300 K": [404, 218, 98, 37], "600 K": [539, 346, 184, 69], "900 K": [620, 425, 242, 92]}, "c": {"300 K": [413, 225, 88, 3], "600 K": [520, 325, 150, 19], "900 K": [572, 383, 195, 53]}}, "conductivity_over_relaxation_time_1e18_per_ohm_m_s": {"300 K": [0.062, 0.59, 4.6, 34], "600 K": [0.049, 0.48, 4.3, 32], "900 K": [0.042, 0.41, 3.9, 30]}, "conductivity_over_relaxation_time_by_axis_1e18_per_ohm_m_s": {"a": {"300 K": [0.085, 0.81, 6.3, 49], "600 K": [0.067, 0.66, 6.0, 46], "900 K": [0.058, 0.57, 5.4, 43]}, "c": {"300 K": [0.016, 0.15, 1.2, 4.1], "600 K": [0.012, 0.12, 1.0, 3.8], "900 K": [0.0091, 0.089, 0.79, 3.5]}}, "undoped_seebeck_coefficient_microvolt_per_K": {"600 K": 86, "900 K": 54}, "undoped_seebeck_coefficient_with_scattering_by_density_of_states_microvolt_per_K": {"600 K": 658, "900 K": 410}, "undoped_seebeck_coefficient_by_axis_microvolt_per_K": {"a": {"600 K": 237, "900 K": 162}, "c": {"600 K": -634, "900 K": -508}}, "undoped_conductivity_over_relaxation_time_1e18_per_ohm_m_s": {"600 K": 2.4e-05, "900 K": 0.0029}, "undoped_conductivity_over_relaxation_time_by_axis_1e18_per_ohm_m_s": {"a": {"600 K": 2.9e-05, "900 K": 0.0037}, "c": {"600 K": 1.2e-05, "900 K": 0.0014}}, "undoped_carriers_of_each_sign_per_cm3": {"600 K": 270000000000000.0, "900 K": 3.8e+16}, "fermi_level_below_the_valence_band_top_eV": {"300 K": [-0.06, 0.01, 0.12, 0.35], "600 K": [-0.18, -0.06, 0.09, 0.34], "900 K": [-0.34, -0.16, 0.04, 0.32]}, "conductivity_mass_in_electron_masses": {"300 K": [0.45, 0.48, 0.61, 0.84], "600 K": [0.57, 0.58, 0.65, 0.88], "900 K": [0.68, 0.68, 0.72, 0.95]}, "seebeck_mass_in_electron_masses": {"300 K": [0.5, 0.52, 0.75, 1.2], "600 K": [0.7, 0.72, 0.88, 1.1], "900 K": [0.88, 0.89, 0.96, 1.1]}, "highest_power_factor_over_relaxation_time_1e10_W_per_m_K2_s": {"300 K": 6.1, "600 K": 18, "900 K": 30}, "doping_at_that_power_factor_per_cm3": {"300 K": 3e+20, "600 K": 4e+20, "900 K": 4e+20}, "seebeck_coefficient_at_that_power_factor_microvolt_per_K": {"300 K": 66, "600 K": 111, "900 K": 142}, "with_a_coefficient_of_at_least_100_microvolt_per_K": {"highest_power_factor_over_relaxation_time_1e10_W_per_m_K2_s": {"300 K": 4.2}, "doping_at_that_power_factor_per_cm3": {"300 K": 9e+19}, "seebeck_coefficient_at_that_power_factor_microvolt_per_K": {"300 K": 100}}, "gap_of_these_bands_eV": 1.28}, "structure": {"cell": {"a": 8.008, "c": 13.416}, "sites": [["Ca", "4c", 0, 0, 0], ["Ca", "16l", 0.1514, 0.6514, 0.137], ["As", "4a", 0, 0, 0.25], ["As", "8h", 0.3437, 0.8437, 0], ["F", "4b", 0, 0.5, 0.25]], "relaxed_in": "r²SCAN", "starting_structure": "a guess, made by putting other elements into another crystal's structure, and relaxing or resizing it with learned potentials"}, "ground_state": {"method": "r²SCAN", "program": "dft", "energy_above_hull_meV_per_atom": 0, "magnetic_order": "none"}, "notes_on_the_results": {"notes": ["The bands have a gap of 1.28 eV, against a gap of 1.35 eV without spin–orbit coupling.", "Within 0.3 eV of their top, the valence bands have maxima at Γ (one valley) and at Γ (one valley, 0.14 eV lower).", "The undoped values hang on the gap, and the coefficient above all on the assumption that electrons and holes have the same relaxation time. At 600 and 900 K they hold only for a perfect crystal, since a real one's defects can outnumber so few carriers. At 600 K the coefficient can be tens of μV/K off, since the sums count no state over 18 kT from the Fermi level. At 300 K the gap is too wide for the sums to give them.", "The highest power factor is sought among the dopings of 10¹⁷ to 10²¹ per cm³ that give the coefficient the carriers' own sign, and leave the Fermi level within 0.5 eV of the gap. At 300 K its coefficient is under 100 μV/K in size, so the carriers' own conduction of heat would leave a poor thermoelectric."]}, "run_times": {"this_property": ["r²SCAN+SOC single point with band energies, 3 runs (18 atoms, 3×3×3 k-mesh): from 30 s (bands at 18 k-points) to 2.1 min (bands at 64 k-points) on 16 vCPUs (Intel Xeon), summing to 4.3 min.", "BoltzTraP2, band interpolation and Boltzmann transport (18 atoms, 14 bands, 132 irreducible k-points): 3 s on 4 vCPUs (AMD EPYC).", "BoltzTraP2, band interpolation and search for valleys (18 atoms, 14 bands, 132 irreducible k-points): 2 s on 4 vCPUs (AMD EPYC).", "Together these used 70 vCPU-minutes."]}}